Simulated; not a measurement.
{"formula": "SrCaZn2Si2", "space_group": "P-3m1", "property": "plasma frequency and Fermi velocity", "method": {"name": "r²SCAN", "program": "The DFT code and BoltzTraP2 26.3.1", "known_error": "In our tests on 28 metals, its plasma frequencies missed the measured ones by 13% in the median and were mostly too high, most of all in the magnets Fe and FeSn, at 1.7 and 2.6 times the measured."}, "notes": ["BoltzTraP2 interpolated the bands from 449 irreducible k-points. The sums over the Fermi surface are at 300 K, without spin–orbit coupling. The plasma frequency is Drude's, unscreened. All electrons are taken to have one mean free path λ, which isn't calculated. Correlations that make electrons heavier are left out."], "values": {"plasma_frequency_eV": 1.6, "rms_fermi_velocity_1e5_m_per_s": 3.5, "resistivity_times_mean_free_path_1e-16_ohm_m2": 84.7, "lowest_plasma_frequency_eV": 0.96, "highest_plasma_frequency_eV": 1.83, "resistivity_times_mean_free_path_along_best_axis_1e-16_ohm_m2": 69.7, "resistivity_times_mean_free_path_along_worst_axis_1e-16_ohm_m2": 148}, "structure": {"cell": {"a": 4.235, "c": 8.647}, "sites": [["Sr", "1a", 0, 0, 0], ["Ca", "1b", 0, 0, 0.5], ["Zn", "2d", "1/3", "2/3", 0.2663], ["Si", "2d", "1/3", "2/3", 0.7383]], "relaxed_in": "r²SCAN", "starting_structure": "a calculated one from the Open Quantum Materials Database"}, "ground_state": {"method": "r²SCAN", "program": "dft", "energy_above_hull_meV_per_atom": 0, "magnetic_order": "none"}, "notes_on_the_results": {"notes": ["The plasma frequency is 1.83 eV in the ab plane and 0.96 along c, with a root mean square of 1.60. On their own k-mesh, these sums have 0.18 states per eV and atom at the Fermi level.", "The resistivity times λ is 69.7 × 10⁻¹⁶ Ω m² in the ab plane and 148 along c, with a harmonic mean of 84.7."]}, "run_times": {"this_property": ["r²SCAN single point with band energies, 2 runs (6 atoms, 405 k-points): 13 s (bands at 69 k-points) and 19 s (bands at 198 k-points) on 4 vCPUs (AMD EPYC).", "r²SCAN single point with band energies, 3 runs (6 atoms, 405 k-points): from 5 s (bands at 449 k-points) to 10 s (bands at 320 k-points) on 16 vCPUs (AMD EPYC), summing to 20 s.", "BoltzTraP2, band interpolation and Boltzmann transport, 3 runs (6 atoms, 6 bands): from 4 s (69 irreducible k-points) to 4 s (449 irreducible k-points) on 4 vCPUs (Intel Xeon), summing to 12 s.", "Together these used 8.3 vCPU-minutes."]}}